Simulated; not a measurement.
{"series": "recombinative desorption, as the reaction changes (crystal: Si; face: (110); cover of the other sites: H; site: two bonded surface atoms; site's atoms: Ge and Ge)", "what_changes": "the reaction", "about": "These values are gathered from the members' own records, and the series may have further members that aren't given here. A pair of members is compared in the methods that have both. The methods disagree on it if two put it in opposite orders, each by more than any stated margin, and it's otherwise too close to tell if one is within that margin. Signs are counted likewise. A percentage is null where the mean size is within the margin. Agreement between methods doesn't show that they're right.", "quantities": [{"quantity": "the barrier from the lowest earlier minimum on the surface to the saddle, in eV", "methods_and_checks": ["Plane-wave PAW DFT on slabs in the DFT code, with no zero-point terms. A learned potential proposed the structures, r²SCAN+rVV10 converged them, and any other method is a single point on those. This sort of step missed our check against measurements. Against 6 measured barriers to the desorption of H₂ from Si, Ge and diamond, and of HCl and HBr from Ge, with zero-point terms added and the lowest of our mechanisms for each, r²SCAN+rVV10 was off by 0.33 eV on average (15% of their mean size), and too high in 4. On the same structures the error was 0.34 eV (15%) in HSE06-D3(BJ), 0.43 eV (19%) in rev-vdW-DF2, 0.49 eV (21%) in RPBE. Of 8 differences over 0.3 eV between those cases, r²SCAN+rVV10 had the right sign in 8, and was off by 0.63 eV (39%) on average. Most of the references rest on desorption peaks with an assumed prefactor, and are uncertain by about 15%. The largest misses, on diamond, are each for one mechanism. RPBE has no dispersion term, so can put a state that dispersion binds, as it does a large adsorbed molecule, far too high. The methods' agreement is therefore also counted without it. A value “on a cluster” is a hybrid's on the slab, corrected to the named method on a cluster that is cut from it, and so isn't independent of that hybrid's."], "members": [{"member": "Br* + H* → HBr(g), at two bonded surface atoms (Ge–Br and Ge–H)", "r²SCAN+rVV10": 2.05, "CCSD(T) on a cluster": 2.19, "HSE06-D3(BJ)": 2.05, "rev-vdW-DF2": 1.77, "RPBE": 1.72, "ωB97M-V on a cluster": 2.18}, {"member": "CH₃* + H* → CH₄(g), at two bonded surface atoms (Ge–CH₃ and Ge–H)", "r²SCAN+rVV10": 2.61, "CCSD(T) on a cluster": 2.88, "HSE06-D3(BJ)": 2.67, "rev-vdW-DF2": 2.39, "RPBE": 2.44, "ωB97M-V on a cluster": 2.91}, {"member": "Cl* + H* → HCl(g), at two bonded surface atoms (Ge–Cl and Ge–H)", "r²SCAN+rVV10": 2.04, "CCSD(T) on a cluster": 2.25, "HSE06-D3(BJ)": 2.07, "rev-vdW-DF2": 1.79, "RPBE": 1.76, "ωB97M-V on a cluster": 2.24}, {"member": "F* + H* → HF(g), at two bonded surface atoms (Ge–F and Ge–H)", "r²SCAN+rVV10": 2.13, "CCSD(T) on a cluster": 2.34, "HSE06-D3(BJ)": 2.18, "rev-vdW-DF2": 1.92, "RPBE": 1.98, "ωB97M-V on a cluster": 2.3}, {"member": "H* + H* → H₂(g), at two bonded surface atoms (Ge–H and Ge–H)", "note": "Its own record lists a doubt.", "r²SCAN+rVV10": 2.49, "CCSD(T) on a cluster": 2.7, "HSE06-D3(BJ)": 2.51, "rev-vdW-DF2": 2.25, "RPBE": 2.28, "ωB97M-V on a cluster": 2.69}, {"member": "I* + H* → HI(g), at two bonded surface atoms (Ge–I and Ge–H)", "r²SCAN+rVV10": 2.05, "CCSD(T) on a cluster": 2.15, "HSE06-D3(BJ)": 2.05, "rev-vdW-DF2": 1.75, "RPBE": 1.74, "ωB97M-V on a cluster": 2.15}], "agreement": {"margin": 0.03, "all methods but CCSD(T) on a cluster and RPBE and ωB97M-V on a cluster": {"on_each_member's_sign": {"agree": 6, "disagree": 0}, "on_each_pair's_order": {"agree": 12, "disagree": 0, "too_close_to_tell": 3}}, "all methods": {"on_each_member's_sign": {"agree": 6, "disagree": 0}, "on_each_pair's_order": {"agree": 12, "disagree": 0, "too_close_to_tell": 3}}, "HSE06-D3(BJ) against r²SCAN+rVV10": {"on_each_member's_sign": {"agree": 6, "disagree": 0}, "on_each_pair's_order": {"agree": 12, "disagree": 0, "too_close_to_tell": 3}, "mean_difference": 0.0267, "mean_absolute_difference_as_percent_of_the_mean_size": 1.2, "mean_absolute_difference_in_changes_between_members_as_percent_of_their_mean_size": 10.8}, "rev-vdW-DF2 against r²SCAN+rVV10": {"on_each_member's_sign": {"agree": 6, "disagree": 0}, "on_each_pair's_order": {"agree": 12, "disagree": 0, "too_close_to_tell": 3}, "mean_difference": -0.25, "mean_absolute_difference_as_percent_of_the_mean_size": 11.2, "mean_absolute_difference_in_changes_between_members_as_percent_of_their_mean_size": 15.1}, "CCSD(T) on a cluster against r²SCAN+rVV10": {"on_each_member's_sign": {"agree": 6, "disagree": 0}, "on_each_pair's_order": {"agree": 12, "disagree": 0, "too_close_to_tell": 3}, "mean_difference": 0.19, "mean_absolute_difference_as_percent_of_the_mean_size": 8.5, "mean_absolute_difference_in_changes_between_members_as_percent_of_their_mean_size": 24.9}, "RPBE against r²SCAN+rVV10": {"on_each_member's_sign": {"agree": 6, "disagree": 0}, "on_each_pair's_order": {"agree": 12, "disagree": 0, "too_close_to_tell": 3}, "mean_difference": -0.242, "mean_absolute_difference_as_percent_of_the_mean_size": 10.8, "mean_absolute_difference_in_changes_between_members_as_percent_of_their_mean_size": 32.7}, "ωB97M-V on a cluster against r²SCAN+rVV10": {"on_each_member's_sign": {"agree": 6, "disagree": 0}, "on_each_pair's_order": {"agree": 12, "disagree": 0, "too_close_to_tell": 3}, "mean_difference": 0.183, "mean_absolute_difference_as_percent_of_the_mean_size": 8.2, "mean_absolute_difference_in_changes_between_members_as_percent_of_their_mean_size": 29.2}}}, {"quantity": "the largest rise on the whole way from the reactants to the products, any desorption included, in eV", "methods_and_checks": ["Plane-wave PAW DFT on slabs in the DFT code, with no zero-point terms. A learned potential proposed the structures, r²SCAN+rVV10 converged them, and any other method is a single point on those. This sort of step missed our check against measurements. Against 6 measured barriers to the desorption of H₂ from Si, Ge and diamond, and of HCl and HBr from Ge, with zero-point terms added and the lowest of our mechanisms for each, r²SCAN+rVV10 was off by 0.33 eV on average (15% of their mean size), and too high in 4. On the same structures the error was 0.34 eV (15%) in HSE06-D3(BJ), 0.43 eV (19%) in rev-vdW-DF2, 0.49 eV (21%) in RPBE. Of 8 differences over 0.3 eV between those cases, r²SCAN+rVV10 had the right sign in 8, and was off by 0.63 eV (39%) on average. Most of the references rest on desorption peaks with an assumed prefactor, and are uncertain by about 15%. The largest misses, on diamond, are each for one mechanism. RPBE has no dispersion term, so can put a state that dispersion binds, as it does a large adsorbed molecule, far too high. The methods' agreement is therefore also counted without it. A value “on a cluster” is a hybrid's on the slab, corrected to the named method on a cluster that is cut from it, and so isn't independent of that hybrid's."], "members": [{"member": "Br* + H* → HBr(g), at two bonded surface atoms (Ge–Br and Ge–H)", "r²SCAN+rVV10": 2.37, "CCSD(T) on a cluster": 2.42, "HSE06-D3(BJ)": 2.4, "rev-vdW-DF2": 2.02, "RPBE": 1.72, "ωB97M-V on a cluster": 2.44}, {"member": "CH₃* + H* → CH₄(g), at two bonded surface atoms (Ge–CH₃ and Ge–H)", "r²SCAN+rVV10": 2.61, "CCSD(T) on a cluster": 2.88, "HSE06-D3(BJ)": 2.67, "rev-vdW-DF2": 2.39, "RPBE": 2.44, "ωB97M-V on a cluster": 2.91}, {"member": "Cl* + H* → HCl(g), at two bonded surface atoms (Ge–Cl and Ge–H)", "r²SCAN+rVV10": 2.2, "CCSD(T) on a cluster": 2.25, "HSE06-D3(BJ)": 2.19, "rev-vdW-DF2": 1.87, "RPBE": 1.76, "ωB97M-V on a cluster": 2.26}, {"member": "F* + H* → HF(g), at two bonded surface atoms (Ge–F and Ge–H)", "r²SCAN+rVV10": 2.13, "CCSD(T) on a cluster": 2.34, "HSE06-D3(BJ)": 2.18, "rev-vdW-DF2": 1.92, "RPBE": 1.98, "ωB97M-V on a cluster": 2.3}, {"member": "H* + H* → H₂(g), at two bonded surface atoms (Ge–H and Ge–H)", "note": "Its own record lists a doubt.", "r²SCAN+rVV10": 2.49, "CCSD(T) on a cluster": 2.7, "HSE06-D3(BJ)": 2.51, "rev-vdW-DF2": 2.25, "RPBE": 2.28, "ωB97M-V on a cluster": 2.69}, {"member": "I* + H* → HI(g), at two bonded surface atoms (Ge–I and Ge–H)", "r²SCAN+rVV10": 2.45, "CCSD(T) on a cluster": 2.56, "HSE06-D3(BJ)": 2.56, "rev-vdW-DF2": 2.1, "RPBE": 1.74, "ωB97M-V on a cluster": 2.57}], "agreement": {"margin": 0.03, "all methods but CCSD(T) on a cluster and RPBE and ωB97M-V on a cluster": {"on_each_member's_sign": {"agree": 6, "disagree": 0}, "on_each_pair's_order": {"agree": 13, "disagree": 2}}, "all methods": {"on_each_member's_sign": {"agree": 6, "disagree": 0}, "on_each_pair's_order": {"agree": 8, "disagree": 5, "too_close_to_tell": 2}}, "HSE06-D3(BJ) against r²SCAN+rVV10": {"on_each_member's_sign": {"agree": 6, "disagree": 0}, "on_each_pair's_order": {"agree": 13, "disagree": 1, "too_close_to_tell": 1}, "mean_difference": 0.0433, "mean_absolute_difference_as_percent_of_the_mean_size": 2.0, "mean_absolute_difference_in_changes_between_members_as_percent_of_their_mean_size": 22.1}, "rev-vdW-DF2 against r²SCAN+rVV10": {"on_each_member's_sign": {"agree": 6, "disagree": 0}, "on_each_pair's_order": {"agree": 14, "disagree": 1}, "mean_difference": -0.283, "mean_absolute_difference_as_percent_of_the_mean_size": 11.9, "mean_absolute_difference_in_changes_between_members_as_percent_of_their_mean_size": 35.2}, "CCSD(T) on a cluster against r²SCAN+rVV10": {"on_each_member's_sign": {"agree": 6, "disagree": 0}, "on_each_pair's_order": {"agree": 14, "disagree": 1}, "mean_difference": 0.15, "mean_absolute_difference_as_percent_of_the_mean_size": 6.3, "mean_absolute_difference_in_changes_between_members_as_percent_of_their_mean_size": 50.1}, "RPBE against r²SCAN+rVV10": {"on_each_member's_sign": {"agree": 6, "disagree": 0}, "on_each_pair's_order": {"agree": 9, "disagree": 4, "too_close_to_tell": 2}, "mean_difference": -0.388, "mean_absolute_difference_as_percent_of_the_mean_size": 16.4, "mean_absolute_difference_in_changes_between_members_as_percent_of_their_mean_size": 133.4}, "ωB97M-V on a cluster against r²SCAN+rVV10": {"on_each_member's_sign": {"agree": 6, "disagree": 0}, "on_each_pair's_order": {"agree": 14, "disagree": 1}, "mean_difference": 0.153, "mean_absolute_difference_as_percent_of_the_mean_size": 6.5, "mean_absolute_difference_in_changes_between_members_as_percent_of_their_mean_size": 49.0}}}, {"quantity": "the reaction energy, in eV", "methods_and_checks": ["Plane-wave PAW DFT on slabs in the DFT code, with no zero-point terms. A learned potential proposed the structures, r²SCAN+rVV10 converged them, and any other method is a single point on those. This sort of step missed our check against measurements. Against 6 measured barriers to the desorption of H₂ from Si, Ge and diamond, and of HCl and HBr from Ge, with zero-point terms added and the lowest of our mechanisms for each, r²SCAN+rVV10 was off by 0.33 eV on average (15% of their mean size), and too high in 4. On the same structures the error was 0.34 eV (15%) in HSE06-D3(BJ), 0.43 eV (19%) in rev-vdW-DF2, 0.49 eV (21%) in RPBE. Of 8 differences over 0.3 eV between those cases, r²SCAN+rVV10 had the right sign in 8, and was off by 0.63 eV (39%) on average. Most of the references rest on desorption peaks with an assumed prefactor, and are uncertain by about 15%. The largest misses, on diamond, are each for one mechanism. RPBE has no dispersion term, so can put a state that dispersion binds, as it does a large adsorbed molecule, far too high. The methods' agreement is therefore also counted without it. A value “on a cluster” is a hybrid's on the slab, corrected to the named method on a cluster that is cut from it, and so isn't independent of that hybrid's."], "members": [{"member": "Br* + H* → HBr(g), at two bonded surface atoms (Ge–Br and Ge–H)", "r²SCAN+rVV10": 2.37, "CCSD(T) on a cluster": 2.42, "HSE06-D3(BJ)": 2.4, "rev-vdW-DF2": 2.02, "RPBE": 1.56, "ωB97M-V on a cluster": 2.44}, {"member": "CH₃* + H* → CH₄(g), at two bonded surface atoms (Ge–CH₃ and Ge–H)", "r²SCAN+rVV10": 1.09, "CCSD(T) on a cluster": 1.17, "HSE06-D3(BJ)": 1.1, "rev-vdW-DF2": 0.78, "RPBE": 0.35, "ωB97M-V on a cluster": 1.17}, {"member": "Cl* + H* → HCl(g), at two bonded surface atoms (Ge–Cl and Ge–H)", "r²SCAN+rVV10": 2.2, "CCSD(T) on a cluster": 2.21, "HSE06-D3(BJ)": 2.19, "rev-vdW-DF2": 1.87, "RPBE": 1.44, "ωB97M-V on a cluster": 2.26}, {"member": "F* + H* → HF(g), at two bonded surface atoms (Ge–F and Ge–H)", "r²SCAN+rVV10": 1.92, "CCSD(T) on a cluster": 1.8, "HSE06-D3(BJ)": 1.73, "rev-vdW-DF2": 1.56, "RPBE": 1.3, "ωB97M-V on a cluster": 1.89}, {"member": "H* + H* → H₂(g), at two bonded surface atoms (Ge–H and Ge–H)", "note": "Its own record lists a doubt.", "r²SCAN+rVV10": 1.53, "CCSD(T) on a cluster": 1.59, "HSE06-D3(BJ)": 1.54, "rev-vdW-DF2": 1.16, "RPBE": 1.01, "ωB97M-V on a cluster": 1.61}, {"member": "I* + H* → HI(g), at two bonded surface atoms (Ge–I and Ge–H)", "r²SCAN+rVV10": 2.45, "CCSD(T) on a cluster": 2.56, "HSE06-D3(BJ)": 2.56, "rev-vdW-DF2": 2.1, "RPBE": 1.59, "ωB97M-V on a cluster": 2.57}], "agreement": {"margin": 0.03, "all methods but CCSD(T) on a cluster and RPBE and ωB97M-V on a cluster": {"on_each_member's_sign": {"agree": 6, "disagree": 0}, "on_each_pair's_order": {"agree": 15, "disagree": 0}}, "all methods": {"on_each_member's_sign": {"agree": 6, "disagree": 0}, "on_each_pair's_order": {"agree": 14, "disagree": 0, "too_close_to_tell": 1}}, "HSE06-D3(BJ) against r²SCAN+rVV10": {"on_each_member's_sign": {"agree": 6, "disagree": 0}, "on_each_pair's_order": {"agree": 15, "disagree": 0}, "mean_difference": -0.00667, "mean_absolute_difference_as_percent_of_the_mean_size": 3.1, "mean_absolute_difference_in_changes_between_members_as_percent_of_their_mean_size": 16.9}, "rev-vdW-DF2 against r²SCAN+rVV10": {"on_each_member's_sign": {"agree": 6, "disagree": 0}, "on_each_pair's_order": {"agree": 15, "disagree": 0}, "mean_difference": -0.345, "mean_absolute_difference_as_percent_of_the_mean_size": 17.9, "mean_absolute_difference_in_changes_between_members_as_percent_of_their_mean_size": 4.1}, "CCSD(T) on a cluster against r²SCAN+rVV10": {"on_each_member's_sign": {"agree": 6, "disagree": 0}, "on_each_pair's_order": {"agree": 15, "disagree": 0}, "mean_difference": 0.0317, "mean_absolute_difference_as_percent_of_the_mean_size": 3.7, "mean_absolute_difference_in_changes_between_members_as_percent_of_their_mean_size": 14.3}, "RPBE against r²SCAN+rVV10": {"on_each_member's_sign": {"agree": 6, "disagree": 0}, "on_each_pair's_order": {"agree": 14, "disagree": 0, "too_close_to_tell": 1}, "mean_difference": -0.718, "mean_absolute_difference_as_percent_of_the_mean_size": 37.3, "mean_absolute_difference_in_changes_between_members_as_percent_of_their_mean_size": 23.9}, "ωB97M-V on a cluster against r²SCAN+rVV10": {"on_each_member's_sign": {"agree": 6, "disagree": 0}, "on_each_pair's_order": {"agree": 15, "disagree": 0}, "mean_difference": 0.0633, "mean_absolute_difference_as_percent_of_the_mean_size": 3.8, "mean_absolute_difference_in_changes_between_members_as_percent_of_their_mean_size": 8.5}}}]}